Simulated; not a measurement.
{"formula": "Sn2VBr6", "space_group": "P2_1/c", "property": "orbital make-up of the electronic states", "method": {"name": "r²SCAN+U+rVV10 (U = 1 eV on V), with Löwdin's projections of the states", "program": "our DFT code", "known_error": "In our tests on eleven compounds of Cr to Ni, VASP's U, which acts on other orbitals than our DFT code's, gave the d states 1 to 9 points more of the valence edge, in one made the lowest empty state another band's, and moved the d states' centre up by up to 0.4 eV and the anion's p down by up to 0.6 in the five where those were compared, while another choice of orbitals often changes a share by 10 to 60% of itself."}, "notes": ["Our DFT code projects the states on free atoms' orbitals, made orthogonal by Löwdin's method, and our own script averages over energy, so counts and shares are approximate.", "A shell's centre is the mean energy of the middle 80% of its filled states, over all its element's atoms, and its marks are the means around their 10% and 90% points. Its count includes its share of the bonds, so a formally empty shell has one too.", "Energies are from the valence-band top, and states are counted down to −17 eV. A shell may have gaps between its marks, so its centre is a mean and needn't be a level. Weight in a distant band can pull a mark far out, and the centre too.", "The U lowers the filled states of the shell that it acts on and raises the empty ones, so these figures depend on its size.", "The shares of the highest filled and the lowest empty state are means over any states that are degenerate with them. Those within 0.3 eV can differ, since a flatter band nearby can outweigh that state.", "The rest of the states lies in shells that aren't named, such as most elements' outer s, or in no orbital, as between the atoms. Most metals' empty p shells aren't projected on, so their neighbours' counts and shares take in part of that weight.", "These states are calculated without spin–orbit coupling, which would split Br 4p and Sn 5p.", "The remaining notes are on the crystal's structure and ground state.", "In our tests on five chlorides and bromides, the gap in r²SCAN with a U was up to 1.5 eV too narrow.", "r²SCAN+U+rVV10 can choose the wrong magnetic order, or give one to a crystal that really has none."], "caution": "The crystal's structure or ground state is in some doubt; see the notes after the results.", "structure": {"cell": {"a": 6.884, "b": 7.871, "c": 11.989, "beta": 123.94}, "sites": [["Sn", "4e", 0.3313, 0.147, 0.798], ["V", "2a", 0, 0, 0], ["Br", "4e", 0.1507, 0.0247, 0.255], ["Br", "4e", 0.2293, 0.7075, 0.0583], ["Br", "4e", 0.3642, 0.1758, 0.0434]], "relaxed_in": "r²SCAN+U+rVV10 (U = 1 eV on V)", "starting_structure": "a calculated one from the Alexandria database"}, "values": {"filled_shells": {"Sn 5s": {"electrons_per_atom": 1.9, "centre_eV": -5.62, "lower_mark_eV": -8.1, "upper_mark_eV": -1.3}, "Sn 5p": {"electrons_per_atom": 1.5, "centre_eV": null, "lower_mark_eV": null, "upper_mark_eV": -1.7}, "V 3d": {"electrons_per_atom": 3.7, "centre_eV": -0.85, "lower_mark_eV": -3.5, "upper_mark_eV": 0.0}, "Br 4p": {"electrons_per_atom": 5.4, "centre_eV": -2.97, "lower_mark_eV": -4.8, "upper_mark_eV": -1.6}}, "shares_within_0.3_eV_of_the_valence_band_top_percent": {"V 3d": 80, "Br 4p": 15, "Sn 5p": 3, "Sn 5s": 1, "the rest": 1}, "shares_within_0.3_eV_of_the_conduction_band_bottom_percent": {"Sn 5p": 76, "Br 4p": 10, "V 3d": 3, "Sn 5s": 1, "the rest": 10}, "shares_of_the_highest_filled_state_percent": {"V 3d": 73, "Br 4p": 21, "Sn 5s": 3, "Sn 5p": 2, "the rest": 1}, "shares_of_the_lowest_empty_state_percent": {"Sn 5p": 77, "Br 4p": 8, "V 3d": 6, "Sn 5s": 1, "the rest": 9}, "other_spins_edge_below_the_valence_band_top_eV": 0.98, "other_spins_edge_above_the_conduction_band_bottom_eV": 0.06, "top_and_bottom_have_opposite_spins": true}, "ground_state": {"method": "r²SCAN+U+rVV10", "program": "our DFT code", "energy_above_hull_meV_per_atom": 9, "magnetic_order": "ferromagnetic", "kind_of_order_is_decided_in_this_method": false}, "notes_on_the_results": {"notes": ["Part of Sn 5p lies far down, among the s bands, which pull its lower mark down to −14.9 eV, and can pull its centre too, which comes out at −4.71 eV, so neither is given as a value.", "The remaining notes are on the crystal's structure and ground state.", "The magnetic order is undecided, since the lowest states are too close to rank with confidence.", "The gap depends on the order: in r²SCAN+U+rVV10 and on the same k-points, another state, with opposed spins and no net moment, has a gap that is 0.05 eV wider."]}, "run_times": {"this_property": ["Our DFT code, r²SCAN+U+rVV10 single point with density of states (18 atoms, 48 k-points, 336-point k-mesh for the density of states, spin-polarised): 2.1 min on 16 vCPUs (Intel Xeon)."]}}